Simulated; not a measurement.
{"formula": "K2Bi8Se13", "space_group": "C2/m", "property": "Bader charges", "method": {"name": "r²SCAN+rVV10, with Bader's analysis of the density", "program": "our DFT code", "known_error": "In our tests on over 100 crystals, our DFT code's and VASP's mean charges of an element differed by 0.01 e in the median, and by about 0.3 e at most, in perchlorates, where our DFT code's match a calculation with all the electrons."}, "notes": ["Sites are numbered by element in the order of the structure's list, and are given only where an element's atoms differ by 0.05 e or more.", "A Bader charge is not an oxidation state: in a salt it's usually smaller, and in an alloy it also counts how the atoms share the space.", "Our own script averages the atoms' charges, and gives any maximum of the density on a bond between two like atoms of a non-metal or metalloid to those atoms.", "The values leave out spin–orbit coupling.", "The remaining notes are on the crystal's structure and ground state.", "Without spin–orbit coupling, the gap in r²SCAN+rVV10 of a compound of Pb, Bi or Po can be far wider than the real one, as it is in PbTe and Bi₂Te₃.", "With spin–orbit coupling a gap in r²SCAN+rVV10 is usually too narrow, so it needn't be nearer the real one than the gap without."], "caution": "The crystal's structure or ground state is in some doubt; see the notes after the results.", "structure": {"cell": {"a": 27.205, "b": 4.165, "c": 12.14, "beta": 91.83}, "sites": [["K", "4i", 0.4135, 0, 0.4488], ["Bi", "4i", 0.0751, 0, 0.2057], ["Bi", "4i", 0.1888, 0, 0.9532], ["Bi", "4i", 0.2813, 0, 0.6329], ["Bi", "4i", 0.4411, 0, 0.121], ["Se", "2a", 0, 0, 0], ["Se", "4i", 0.111, 0, 0.7706], ["Se", "4i", 0.1405, 0, 0.3827], ["Se", "4i", 0.2544, 0, 0.1431], ["Se", "4i", 0.2915, 0, 0.4114], ["Se", "4i", 0.3703, 0, 0.929], ["Se", "4i", 0.4819, 0, 0.6975]], "relaxed_in": "r²SCAN+rVV10", "starting_structure": "a calculated one from the Materials Project"}, "values": {"mean_charges_e": {"K": 0.82, "Bi": 1.14, "Se": -0.83}, "charges_of_unlike_sites_e": {"Se1": -0.91, "Se2": -0.84, "Se3": -0.87, "Se4": -0.76, "Se5": -0.72, "Se6": -0.86, "Se7": -0.87}, "mean_basin_volumes_Å3": {"K": 22.1, "Bi": 24.3, "Se": 34.0}}, "ground_state": {"method": "r²SCAN+rVV10", "program": "our DFT code", "energy_above_hull_meV_per_atom": 0, "magnetic_order": "none"}, "notes_on_the_results": {"notes": ["The remaining notes are on the crystal's structure and ground state.", "Learned potentials relaxed some other structures of this formula and put them higher, and DFT didn't calculate them, so one may still be lower.", "The ground state's band edges weren't searched for again with spin–orbit coupling, so its gap with that may be too wide."]}, "run_times": {"this_property": ["Our DFT code, r²SCAN+rVV10 single point with Bader charges (23 atoms, 60 k-points): 35 s on 16 vCPUs (AMD EPYC)."]}}